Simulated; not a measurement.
{"formula": "CsNbOBr4", "space_group": "C2", "property": "electric field gradients and quadrupole couplings", "method": {"name": "r²SCAN+rVV10", "program": "dft", "known_error": "In our tests on 74 crystals, 83 quadrupole couplings of various elements lay typically 10% from the measured ones, and within 25% four times in five, though small ones can be far off."}, "notes": ["The gradients are for atoms at rest. Vzz is the tensor's principal value of largest size. A coupling is the size of eQVzz/h, for the isotope's tabulated quadrupole moment Q (Stone, IAEA, INDC(NDS)-0833, 2021). A site's number counts its element's sites in the structure's order.", "The remaining notes are on the crystal's structure and ground state.", "The gap of a halide in r²SCAN+rVV10 is typically 25 to 35% too narrow, by our tests."], "caution": "The crystal's structure or ground state is in some doubt; see the notes after the results.", "structure": {"cell": {"a": 12.97, "b": 4.059, "c": 8.337, "beta": 110.05}, "sites": [["Cs", "2a", 0, 0, 0], ["Nb", "2b", 0, 0.571, 0.5], ["O", "2b", 0, 1.0024, 0.5], ["Br", "4c", 0.1421, 0.4937, 0.3566], ["Br", "4c", 0.1534, 0.4975, 0.7914]], "relaxed_in": "r²SCAN+rVV10", "starting_structure": "a calculated one, made by putting other elements into a structure from the Materials Project or the Crystallography Open Database and relaxing it with the learned potential PET-OMat"}, "values": {"sites": {"Cs": {"Vzz_1e21_V_per_m2": 7.16, "asymmetry": 0.76, "isotope": "133Cs", "quadrupole_coupling_size_MHz": 0.594, "highest_NQR_line_MHz": 0.119}, "Nb": {"Vzz_1e21_V_per_m2": -11.8, "asymmetry": 0.34, "isotope": "93Nb", "quadrupole_coupling_size_MHz": 91.5, "highest_NQR_line_MHz": 15.1}, "O": {"Vzz_1e21_V_per_m2": -1.82, "asymmetry": 0.33, "isotope": "17O", "quadrupole_coupling_size_MHz": 1.12, "highest_NQR_line_MHz": 0.33}, "Br1": {"Vzz_1e21_V_per_m2": 19.2, "asymmetry": 0.5, "Vzz_axis": "towards a neighbouring Nb", "isotope": "79Br", "quadrupole_coupling_size_MHz": 144, "highest_NQR_line_MHz": 74.7}, "Br2": {"Vzz_1e21_V_per_m2": 21.4, "asymmetry": 0.35, "Vzz_axis": "towards a neighbouring Nb", "isotope": "79Br", "quadrupole_coupling_size_MHz": 159, "highest_NQR_line_MHz": 81.3}}}, "ground_state": {"method": "r²SCAN+rVV10", "program": "dft", "energy_above_hull_meV_per_atom": 14, "magnetic_order": "none"}, "notes_on_the_results": {"notes": ["By Löwdin's projections, Br1's p orbital along the axis of Vzz holds 1.66 electrons, and the two across it 1.81 each on average; Br2's p orbital along the axis of Vzz holds 1.66 electrons, and the two across it 1.83 each on average. These counts move charge from anions to cations, so they compare only between sites with like neighbours, and to about 0.03 electron. In our tests an imbalance of under 0.2 electron followed the gradient poorly.", "The remaining notes are on the crystal's structure and ground state.", "The crystal's strongest bonds, judged by their lengths, formed layers before its relaxation, and now form a three-dimensional network."]}, "run_times": {"this_property": ["r²SCAN+rVV10 single point with electric field gradients (7 atoms, 200 k-points): 24 s on 4 vCPUs (Intel Xeon).", "r²SCAN+rVV10 single point (7 atoms, 200 k-points): 58 s on 4 vCPUs (Intel Xeon).", "Together these used 5.5 vCPU-minutes."]}}